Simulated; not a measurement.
{"formula": "PtBrCl3", "space_group": "Cc", "property": "orbital make-up of the electronic states", "method": {"name": "r²SCAN+rVV10, with Löwdin's projections of the states", "program": "our DFT code", "known_error": "In our tests on 61 crystals, our DFT code and VASP agreed within 0.05 eV on a centre and 1 point on a share nine times in ten, but another choice of orbitals often changes a share by 10 to 60% of itself, and typically moves a centre by 0.1 eV, or by 0.3 for an early metal's d and 0.7 for a metal's p."}, "notes": ["Our DFT code projects the states on free atoms' orbitals, made orthogonal by Löwdin's method, and our own script averages over energy, so counts and shares are approximate.", "A shell's centre is the mean energy of the middle 80% of its filled states, over all its element's atoms, and its marks are the means around their 10% and 90% points. Its count includes its share of the bonds, so a formally empty shell has one too.", "Energies are from the valence-band top, and states are counted down to −12 eV, or −17 for Br 4p and Cl 3p. A shell may have gaps between its marks, so its centre is a mean and needn't be a level. Weight in a distant band can pull a mark far out, and the centre too.", "The shares of the highest filled and the lowest empty state are means over any states that are degenerate with them. Those within 0.3 eV can differ, since a flatter band nearby can outweigh that state.", "The rest of the states lies in shells that aren't named, such as most elements' outer s, or in no orbital, as between the atoms. Most metals' empty p shells aren't projected on, so their neighbours' counts and shares take in part of that weight.", "These states are calculated without spin–orbit coupling, which would split Br 4p and Pt 5d.", "The remaining notes are on the crystal's structure and ground state.", "In our tests on compounds of Rh, Ir, Pd, Pt or Au with oxygen or a halogen, the gap in r²SCAN+rVV10 was typically 30 to 50% narrower than HSE06's, which may itself be too wide."], "caution": "The crystal's structure or ground state is in some doubt; see the notes after the results.", "values": {"filled_shells": {"Pt 5d": {"electrons_per_atom": 8.1, "centre_eV": -4.13, "lower_mark_eV": -6.2, "upper_mark_eV": -1.2}, "Br 4p": {"electrons_per_atom": 5.2, "centre_eV": -1.41, "lower_mark_eV": -4.5, "upper_mark_eV": -0.2}, "Cl 3p": {"electrons_per_atom": 5.2, "centre_eV": -3.11, "lower_mark_eV": -6.1, "upper_mark_eV": -0.8}}, "shares_within_0.3_eV_of_the_valence_band_top_percent": {"Br 4p": 67, "Cl 3p": 22, "Pt 5d": 10, "the rest": 1}, "shares_within_0.3_eV_of_the_conduction_band_bottom_percent": {"Cl 3p": 42, "Pt 5d": 39, "Br 4p": 15, "the rest": 5}, "shares_of_the_highest_filled_state_percent": {"Br 4p": 56, "Cl 3p": 33, "Pt 5d": 11, "the rest": 1}, "shares_of_the_lowest_empty_state_percent": {"Cl 3p": 42, "Pt 5d": 42, "Br 4p": 9, "the rest": 6}}, "structure": {"cell": {"a": 6.995, "b": 14.12, "c": 6.058, "beta": 124.44}, "sites": [["Pt", "4a", 0, 0.061, 0], ["Br", "4a", 0.2488, 0.1802, 0.9995], ["Cl", "4a", 0.2259, 0.0592, 0.4679], ["Cl", "4a", 0.2694, 0.3265, 0.5083], ["Cl", "4a", 0.2716, 0.4394, 0.0331]], "relaxed_in": "r²SCAN+rVV10", "starting_structure": "a calculated one from the Alexandria database"}, "ground_state": {"method": "r²SCAN+rVV10", "program": "our DFT code", "energy_above_hull_meV_per_atom": 12, "magnetic_order": "none"}, "notes_on_the_results": {"notes": ["The remaining notes are on the crystal's structure and ground state.", "The crystal's relaxation moved far from the starting structure."]}, "run_times": {"this_property": ["Our DFT code, r²SCAN+rVV10 single point with density of states (10 atoms, 5×5×5 k-mesh, 11×11×11 k-mesh for the density of states): 80 s on 16 vCPUs (Intel Xeon)."]}}